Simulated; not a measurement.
{"formula": "Sr4SbP2", "space_group": "I-42d", "property": "Bader charges", "method": {"name": "r²SCAN+rVV10, with Bader's analysis of the density", "program": "our DFT code", "known_error": "In our tests on over 100 crystals, our DFT code's and VASP's mean charges of an element differed by 0.01 e in the median, and by about 0.3 e at most, in perchlorates, where our DFT code's match a calculation with all the electrons."}, "notes": ["A Bader charge is not an oxidation state: in a salt it's usually smaller, and in an alloy it also counts how the atoms share the space.", "Our own script averages the atoms' charges, and gives any maximum of the density on a bond between two like atoms of a non-metal or metalloid to those atoms.", "Electrons between the atoms, as in an electride, count as an atom's unless the density has a maximum there.", "The values leave out spin–orbit coupling."], "values": {"mean_charges_e": {"Sr": 1.38, "Sb": -1.75, "P": -1.89}, "mean_basin_volumes_Å3": {"Sr": 20.4, "Sb": 49.1, "P": 40.9}}, "structure": {"cell": {"a": 9.514, "c": 9.401}, "sites": [["Sr", "16e", 0.0723, 0.1733, 0.3145], ["Sb", "4a", 0, 0, 0], ["P", "8d", 0.3761, 0.25, 0.125]], "relaxed_in": "r²SCAN+rVV10", "starting_structure": "a calculated one from the Alexandria database"}, "ground_state": {"method": "r²SCAN+rVV10", "program": "our DFT code", "energy_above_hull_meV_per_atom": 84, "magnetic_order": "none"}, "run_times": {"this_property": ["Our DFT code, r²SCAN+rVV10 single point with Bader charges (14 atoms, 6×6×6 k-mesh): 18 s on 16 vCPUs (AMD EPYC)."]}}